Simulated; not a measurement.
{"formula": "C14H18O7", "space_group": "P2_1", "property": "spin–orbit splittings at the band edges", "method": {"name": "r²SCAN with spin–orbit coupling", "program": "dft", "known_error": "In our tests on 11 semiconductors with no atom heavier than tellurium, r²SCAN's split-off energies were typically 5% under the measured ones (in Carrier and Wei, arXiv:cond-mat/0403409), while its gaps are usually too narrow, and its spin splittings have had only one test against measurement (Sakano et al., arXiv:1205.3005)."}, "notes": ["The bands, and so the gap, were made self-consistent with spin–orbit coupling, with no atom moved.", "Coordinates of k are in the reciprocal axes of the conventional cell.", "The remaining notes are on the crystal's structure and ground state.", "In a crystal of molecules, the gap in r²SCAN+rVV10 was typically 35 to 45% narrower than by G₀W₀ in our tests."], "values": {"r²SCAN_gap_without_the_coupling_eV": 4.69, "r²SCAN_gap_with_the_coupling_eV": 4.69, "valence_top_at": "near k = (0, 0.08, 0.5)", "conduction_bottom_at": "zone-boundary point k = (0.5, 0.5, 0)", "valence_spin_splitting_meV": 0, "valence_spin_splitting_coefficient_α_eV_Å": "under 0.05", "conduction_spin_splitting_meV": 0}, "structure": {"cell": {"a": 8.919, "b": 6.127, "c": 12.698, "beta": 102.3}, "sites": [["C", "2a", 0.0295, 0, 0.152], ["C", "2a", 0.1041, 0.2159, 0.7831], ["C", "2a", 0.0995, 0.2191, 0.1934], ["C", "2a", 0.183, 0.698, 0.5845], ["C", "2a", 0.1906, 0.8433, 0.5017], ["C", "2a", 0.2685, 0.7369, 0.688], ["C", "2a", 0.2735, 0.8693, 0.1279], ["C", "2a", 0.2713, 0.1996, 0.2445], ["C", "2a", 0.2838, 0.0287, 0.5219], ["C", "2a", 0.2853, 0.1894, 0.4331], ["C", "2a", 0.3469, 0.7765, 0.0406], ["C", "2a", 0.3527, 0.0864, 0.1653], ["C", "2a", 0.3629, 0.9193, 0.7082], ["C", "2a", 0.3711, 0.0645, 0.6252], ["H", "2a", -0.0084, 0.3565, 0.0553], ["H", "2a", 0.0349, 0.2815, 0.2514], ["H", "2a", 0.0832, 0.5277, 0.9003], ["H", "2a", 0.095, 0.1112, 0.851], ["H", "2a", 0.0955, 0.1171, 0.7109], ["H", "2a", 0.1094, 0.5554, 0.5688], ["H", "2a", 0.1255, 0.8154, 0.4204], ["H", "2a", 0.2153, 0.2989, 0.8001], ["H", "2a", 0.1771, 0.282, 0.4164], ["H", "2a", 0.2607, 0.6279, 0.7538], ["H", "2a", 0.252, 0.2942, 0.058], ["H", "2a", 0.2894, 0.7565, 0.1965], ["H", "2a", 0.3191, 0.3649, 0.2598], ["H", "2a", 0.3798, 0.3067, 0.456], ["H", "2a", 0.4278, 0.9501, 0.7892], ["H", "2a", 0.4443, 0.2079, 0.6407], ["H", "2a", 0.4714, 0.0542, 0.205], ["H", "2a", 0.4537, 0.2138, 0.9847], ["O", "2a", 0.0184, 0.8702, 0.2395], ["O", "2a", 0.0911, 0.3671, 0.1057], ["O", "2a", 0.1155, 0.899, 0.0823], ["O", "2a", 0.2788, 0.746, 0.9483], ["O", "2a", 0.3014, 0.0728, 0.339], ["O", "2a", 0.3538, 0.2252, 0.0754], ["O", "2a", 0.4952, 0.7438, 0.077]], "relaxed_in": "r²SCAN+rVV10", "starting_structure": "a measured one from the Crystallography Open Database"}, "ground_state": {"method": "r²SCAN+rVV10", "program": "dft", "energy_above_hull_meV_per_atom": 223, "magnetic_order": "none"}, "notes_on_the_results": {"notes": ["Without the coupling, neither edge is a threefold level that lies clear of the other bands, so no split-off energy is given.", "Spins at the valence edge: the band's two branches lie within 1 meV of each other. Near the zone-boundary point k = (0, 0, 0.5) they have no splitting that is linear in k, or one with a coefficient under 0.05 eV Å.", "Spins at the conduction edge: the band's two branches lie within 1 meV of each other. At the zone-boundary point k = (0.5, 0.5, 0) the level is fourfold, or nearly, so no one linear coefficient describes it.", "The remaining notes are on the crystal's structure and ground state.", "Its volume ends 6% smaller than in the measured structure from which it began. The calculation leaves out thermal and zero-point expansion."]}, "run_times": {"this_property": ["r²SCAN single point, 2 runs (78 atoms): 22 s (18 k-points) and 22 s (60 k-points) on 16 vCPUs (AMD EPYC).", "r²SCAN single point with band energies, 2 runs (78 atoms, 18 k-points): 22 s (bands at 36 k-points) and 34 s (bands at 44 k-points) on 16 vCPUs (AMD EPYC).", "r²SCAN+SOC single point with band energies (78 atoms, 18 k-points, with a search for the band edges over many further k-points): 4.2 min on 16 vCPUs (Intel Xeon).", "Together these used 94 vCPU-minutes."]}}